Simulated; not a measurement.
{"defect": "N in place of C", "passivant": "H", "place": "3.9 Å into the 4H-SiC from interface 1, the Si face, (0001), of 4H-SiC under SiO₂", "stack": "SiO₂ on the polar faces of 4H-SiC", "series": ["H beside an impurity on one C site of 4H-SiC (at C125) in a stack of SiO₂ on the polar faces of 4H-SiC, by the impurity", "H beside N on the C site of 4H-SiC in a stack of SiO₂ on the polar faces of 4H-SiC, by its depth at interface 1, the Si face, (0001), of 4H-SiC under SiO₂"], "model": "The clean cell has 282 atoms and is 11.1 × 11.1 Å in the plane. It repeats 15 Å of 4H-SiC and 11 Å of amorphous SiO₂, with no vacuum. In the plane the 4H-SiC has r²SCAN's lattice constant (a = 3.078 Å). The film is one small, fully bonded network of about 2.2 g/cm³, which stands in for the glass. Interface 1 has 11 Si–O bonds to the film, with one C adatom on three Si. Interface 2 has eight C–Si and three C–O bonds to the film. The cell is one of 48 networks that were annealed by switching bonds under a model of springs, with eight H atoms on chosen sorts of site. The learned potential PET-MAD relaxed the lowest, and r²SCAN chose among eight for a low energy, a clean gap, a small field in the channel and a usual density. The cell was aged until 47 anneals and pushes with PET-MAD proposed nothing that r²SCAN put 0.01 eV lower. r²SCAN then relaxed its atoms and its period. A real interface has many local structures, and this is only one.", "method": "Plane-wave PAW DFT in our DFT code, with waves that fade out about a cutoff of 510 eV and end at 561, the one k-point (¼, ¼, ¼) and 0.01 eV of Gaussian smearing. The meta-GGA r²SCAN and the screened hybrid HSE06 each relaxed all the atoms, at a fixed lattice. The learned potential PET-MAD, which knows no charge, relaxed 50 starts of the bare defect and 78 with the passivant, and proposed their forms. Rough neutral single points, and then the relaxed states' orbitals, suggested which charges could be stable with the Fermi level between about -0.3 and 3.4 eV on HSE06's scale below. No charge past ±4 was tried, nor past ±2 in a cell that differs from the clean one only by an O atom or an added H. r²SCAN relaxed the likeliest forms, and any that were built by rule, with the charge +1, 0 or −1 when bare and +2, +1 or 0 with the passivant. In each charge that the bare defect or the passivated one held, it also relaxed any new form among the lowest two that another learned potential found from those forms and 32 or more distortions. For the bare and the passivated defect that search had two rounds, whose starts and forms are counted together, repeats included. The second had more and other distortions, and handed up to twice as many forms to r²SCAN. HSE06 relaxed the lowest of them, and further starts. Each charge's lowest state was then solved again with a free spin and a search for lower electronic states. A charge counts only if it stays at the defect, and its periodic images are removed by this study's own solution of Komsa and Pasquarello's model for layered dielectrics. The single points are only of the charges that HSE06 holds. So small a cell can't show a shallow level. A layer's band edges are calculated apart, in the same functional on a k-mesh, and lined up by the potential at its inner atoms. They are the bulk material's, and lack a thin layer's confinement, though a monolayer's are those of the lone sheet. A crystal's have r²SCAN's shift from spin–orbit coupling, which nothing else has, and a glass's lie in the tails of its bands. No energy has vibrations or temperature.", "known_errors": "Against 10 measured activation energies of H₂'s reaction with dangling bonds and of the H's loss, with zero-point terms, HSE06 was 0.35 eV off on average (16% of their size). That missed our marks, but beat predicting no change between like cases. The others' mean misses were: HISS 0.36 eV (17%), r²SCAN 0.39 eV (18%). At the Si and Ge of a channel, its barriers counted from H₂ in the gas were on average 0.33 eV too low (21%), and its energies to free an H atom 0.48 eV too high (18%). Some of the measured barriers count from H₂ dissolved in the oxide, which could move that first error by 0.1 eV (6%) either way. Those are all in Si, SiGe, SiC or SiO₂, and no other material's, passivant's or step's energy was checked. r²SCAN's anharmonic X–H stretches were on average 2.6% from 12 measured ones, some of them on free surfaces. That failed our check, as it did no better between like cases than predicting no change. Against 10 measured levels of dangling bonds at Si and SiC under SiO₂, HSE06 was 0.58 eV off on average (28% of the gap). That failed our check, as it did no better between like cases than predicting no change. On Si its +1/0 levels were on average 0.31 eV too low (28%), and its 0/−1 levels 0.13 eV too high (12%). On SiC those of a C adatom over a second-layer C, which may not be the measured centre, were 2.01 eV too high (62%). On the hollow site, which was tried afterwards, its +1/0 level was 0.43 eV too low (13%), and its 0/−1 level 0.92 eV too high (28%). Against 46 measured levels of main-group defects in bulk crystals, placed in the middle of such stacks' channels, HSE06 gave a value for 43, and was 0.13 eV off on average (7% of the gap). That missed our marks, but beat predicting no change between like cases. Against 24 measured levels of transition metals placed likewise, HSE06 was 0.18 eV off on average (13% of the gap). That passed our check. Against 9 measured levels in insulators, which are less surely assigned, HSE06 gave a value for 7, and was 0.54 eV off on average (8% of the insulator's calculated gap), mostly too low. That missed our marks, but beat predicting no change between like cases. Against 36 measured valence offsets at insulators, HSE06 was 0.73 eV off on average (36% of their size), mostly too low. That missed our marks, but beat predicting no change between like cases. HSE06's isotropic hyperfine couplings were a median of 22% from 9 measured ones. That missed our marks, but beat predicting no change between like cases. This stack's HSE06 barrier for holes from 4H-SiC into amorphous SiO₂, at its (0001) face, is 0.64 eV (23%) under the median of 4 laboratories' measurements, which span 1.1 eV. This stack's HSE06 barrier for electrons from the valence edge of 4H-SiC into amorphous SiO₂, at its (0001) face, is 0.72 eV (12%) under one laboratory's measurement. A 4×4 k-mesh moved r²SCAN's formation energies of seven defects by up to 0.03 eV (about 1%) in a stack on Si that is 12 Å wide, and a Si vacancy's by 0.18 eV (about 5%) in one of 11 Å. The search for forms had one round unless the method says two, and it can miss a lower one, above all in a glass. After one round, a harder search put some charge over 0.1 eV lower in r²SCAN in 18 of 70 random defects, by 0.55 eV on average (19% of those formation energies) and up to 1.3. After two, a third round did so in 8 of 50 others, by 0.47 eV on average (23% of those formation energies) and up to 1.0. A state with fewer than two unpaired electrons had our DFT code's light search for lower electronic states, and its standard one lowered none of 180 such states. In 139 defects, VASP's r²SCAN levels on the same structures differed by 0.02 eV on average (0.8% of the first layer's HSE06 gap). In 73 cases drawn at random, a wider search from another seed found a passivated form over 0.1 eV lower in r²SCAN for 21, by up to 3.44 eV (74% of its binding energy). In 69 cases, VASP's r²SCAN binding energy on the same structures differed by 0.03 eV on average (0.5%).", "notes": ["In HSE06's charge +2 and 0 the passivant isn't bonded to N283, as it is in the rest. A level between the two sorts moves the passivant, which may have a barrier.", "The lone interstitial: In HSE06's charge +1 it brings the new bonds Si87–H283 and C102–H283. In HSE06's charge −1 it brings the new bonds Si76–H283, Si81–H283, Si87–H283 and Si116–H283.", "Bare: At a level outside the gap of 4H-SiC, one of the two charges would in time give its carrier to those bands. It stays at the defect here, since this thin cell's gap is wider or its own atoms hold it.", "With the passivant: In charge +2 it lies 5.4 Å into the 4H-SiC from interface 1, the Si face, (0001), of 4H-SiC under SiO₂.", "Bare: In a separate study, in a cell of twice the area, charge 0 didn't stay at the defect or gave no result, so it may be bound only by the small cell."], "conventions": "Edges, levels and orbitals count from each functional's own valence edge of 4H-SiC, where that layer comes nearest to the bare defect, though a lone interstitial inside that layer counts from the edge at its own place. A built-in field makes that edge vary with depth, which moves any energy that changes the charge. A binding energy is what it takes to remove the passivant, and a reaction energy is negative where passivation gives energy off. An energy at an edge or at mid-gap has the Fermi level there in 4H-SiC, and each defect in its lowest held charge. Atoms keep their numbers in the clean stack, added ones follow those, and z runs across the layers. Each near atom is at its periodic image nearest the defect, so a bond may cross the cell's edge. An IAO charge is an atom's charge in our DFT code's intrinsic atomic orbitals.", "band_edges_eV": {"HSE06": {"4H-SiC": {"valence": 0.0, "conduction": 3.13}, "amorphous SiO₂": {"valence": -2.12, "conduction": 5.35}}, "HISS": {"4H-SiC": {"valence": 0.0, "conduction": 3.67}, "amorphous SiO₂": {"valence": -2.5, "conduction": 6.04}}, "TASK": {"4H-SiC": {"valence": 0.0, "conduction": 2.96}, "amorphous SiO₂": {"valence": -1.96, "conduction": 6.54}}, "r²SCAN": {"4H-SiC": {"valence": 0.0, "conduction": 2.6}, "amorphous SiO₂": {"valence": -1.71, "conduction": 4.65}}, "G₀W₀ from HSE06, in the bulk crystal, on HSE06's scale, with no like correction to the defect's levels": {"known_error": "G₀W₀'s edges aren't shown to be better than the hybrids'. It has no vertex terms or vibrations, its gap of Si is 1.41 eV, or 26% over the 1.12 measured at room temperature, and a start from r²SCAN made seven crystals' gaps 6 to 15% narrower.", "4H-SiC": {"valence": -0.68, "conduction": 3.01}}}, "binding_energy_eV": {"against a free H atom": {"with both in charge +1": {"HSE06": -0.37, "HISS": -0.47, "r²SCAN": -0.23}, "with both in charge 0": {"HSE06": 2.33, "HISS": 2.37, "r²SCAN": 2.31}, "at the valence edge": {"HSE06": 1.32, "HISS": 1.55}, "at mid-gap": {"HSE06": 0.61, "HISS": 0.48, "r²SCAN": 0.8}, "at the conduction edge": {"HSE06": 2.18, "HISS": 2.19, "r²SCAN": 2.1}}, "against interstitial H, as found at one place 7.0 Å into the 4H-SiC": {"at mid-gap, where HSE06 gives that the charge +1": {"HSE06": 0.51, "r²SCAN": 0.76}, "at the conduction edge, where HSE06 gives that the charge −1": {"HSE06": 0.96, "r²SCAN": 0.94}}}, "reaction_energy_at_mid-gap_eV": {"exchanging atoms with H₂ molecules": {"HSE06": 1.65, "HISS": 1.78, "r²SCAN": 1.53}}, "effect on the gap of 4H-SiC": {"bare, it has the charge +1 across the gap, as a fixed charge or an ionised donor; with the passivant, it has a deep level in the gap": ["HSE06", "r²SCAN"], "bare, it has a deep level in the gap; with the passivant, it has a deep level in the gap": ["HISS", "TASK"]}, "lowest_held_charges_as_the_Fermi_level_rises_through_that_gap": {"bare": {"HSE06": ["+1"], "HISS": ["+1", "−1"], "TASK": ["+1", "−1"], "r²SCAN": ["+1"]}, "passivated": {"HSE06": ["+2", "0"], "HISS": ["+2", "0"], "TASK": ["+2", "0"], "r²SCAN": ["+2", "0"]}}, "charge_transition_levels_eV": {"bare": {"+1/0, which are never the lowest together in HSE06": {"HSE06": 3.29, "HISS": 3.73, "TASK": 3.15, "r²SCAN": 2.81}, "+1/−1": {"HSE06": 3.18, "HISS": 3.61, "TASK": 2.88, "r²SCAN": 2.73}, "0/−1, which are never the lowest together in HSE06": {"HSE06": 3.08, "HISS": 3.49, "TASK": 2.61, "r²SCAN": 2.65}}, "passivated": {"+2/+1, which are never the lowest together in HSE06": {"HSE06": 1.69, "HISS": 2.02, "TASK": 1.4, "r²SCAN": 1.26}, "+2/0": {"HSE06": 1.14, "HISS": 1.45, "TASK": 0.82, "r²SCAN": 0.77}, "+1/0, which are never the lowest together in HSE06": {"HSE06": 0.59, "HISS": 0.88, "TASK": 0.25, "r²SCAN": 0.28}}}, "agreement_of_the_functionals": {"spread_of_the_binding_energy_at_mid-gap": "0.32 eV, or 52% of HSE06's binding energy", "all_give_the_reaction_with_the_elements_one_sign": true}, "bare_at_mid-gap_in_HSE06": [{"charge": "+1", "net_spin_moment_mu_B": 0, "atoms": [{"atom": "N283", "bonds_angstrom": {"Si142": 1.912, "Si147": 1.916, "Si139": 1.918, "Si110": 1.957}, "bond_angles_degrees": [107.8, 108.9, 109.4, 109.6, 110.0, 111.0], "iao_charge": -0.91}], "new_bonds_angstrom": {"Si110–N283": 1.96, "Si139–N283": 1.92, "Si142–N283": 1.91, "Si147–N283": 1.92}, "largest_move_of_a_host_atom_angstrom": {"within 5 Å": 0.04, "beyond": 0.03}, "included_correction_for_periodic_images_eV": 0.08}], "passivated_in_HSE06": [{"charge": "+2", "net_spin_moment_mu_B": 0, "atoms": [{"atom": "N283", "bonds_angstrom": {"Si147": 1.915, "Si142": 1.917, "Si139": 1.925, "Si110": 1.947}, "bond_angles_degrees": [107.9, 108.6, 108.9, 109.8, 110.6, 111.0], "iao_charge": -0.91}, {"atom": "H284", "bonds_angstrom": {"C91": 1.11, "Si76": 1.705}, "bond_angles_degrees": [109.8], "iao_charge": 0.2}, {"atom": "Si76", "bonds_angstrom": {"H284": 1.705, "C67": 1.818, "C62": 1.82, "C61": 1.849}, "bond_angles_degrees": [69.8, 112.6, 113.5, 115.3, 115.7, 119.7], "iao_charge": 1.15, "iao_charge_in_the_clean_stack": 1.07}, {"atom": "C91", "bonds_angstrom": {"H284": 1.11, "Si116": 1.907, "Si107": 1.912, "Si106": 1.913}, "bond_angles_degrees": [86.1, 86.8, 111.0, 111.1, 113.9, 145.3], "iao_charge": -0.97, "iao_charge_in_the_clean_stack": -1.05}], "new_bonds_angstrom": {"Si76–H284": 1.7, "C91–H284": 1.11, "Si110–N283": 1.95, "Si139–N283": 1.93, "Si142–N283": 1.92, "Si147–N283": 1.92}, "broken_bonds_angstrom": {"Si76–C91": 2.33}, "largest_move_of_a_host_atom_angstrom": {"within 5 Å": 0.33, "beyond": 0.06}, "included_correction_for_periodic_images_eV": 0.3}, {"charge": "+1", "net_spin_moment_mu_B": 1, "atoms": [{"atom": "N283", "bonds_angstrom": {"H284": 1.098, "Si139": 1.863, "Si147": 1.869, "Si142": 1.873}, "bond_angles_degrees": [98.0, 98.3, 98.4, 117.1, 118.3, 118.6], "iao_charge": -0.85}, {"atom": "H284", "bonds_angstrom": {"N283": 1.098, "Si110": 1.743}, "bond_angles_degrees": [178.0], "iao_charge": 0.17}, {"atom": "Si110", "bonds_angstrom": {"H284": 1.743, "C97": 1.84, "C102": 1.843, "C94": 1.844}, "bond_angles_degrees": [98.6, 99.8, 101.2, 116.7, 117.2, 117.5], "iao_charge": 0.79, "iao_charge_in_the_clean_stack": 1.05}], "new_bonds_angstrom": {"Si110–H284": 1.74, "Si139–N283": 1.86, "Si142–N283": 1.87, "Si147–N283": 1.87, "N283–H284": 1.1}, "largest_move_of_a_host_atom_angstrom": {"within 5 Å": 0.44, "beyond": 0.07}, "hirshfeld_spins": {"Si110": 0.33, "N283": 0.18, "H284": 0.09}, "hyperfine_couplings_MHz": [{"atom": "Si110", "isotope": "Si-29", "isotropic": -204.7, "principal_values": [-338.8, -137.7, -137.6]}, {"atom": "N283", "isotope": "N-14", "isotropic": 60.0, "principal_values": [49.0, 49.0, 82.1]}, {"atom": "H284", "isotope": "H-1", "isotropic": -19.0, "principal_values": [-63.7, -63.5, 70.1]}, {"atom": "C102", "isotope": "C-13", "isotropic": 8.1, "principal_values": [3.5, 3.6, 17.1]}], "localised_orbitals": [{"eV": 0.83, "spin": "up", "filling": 1.0, "share_on_the_near_atoms": 0.77, "largest_shares": {"Si110": 0.21, "H284": 0.2, "N283": 0.14, "C102": 0.06}}, {"eV": 2.56, "spin": "down", "filling": 0.0, "share_on_the_near_atoms": 0.64, "largest_shares": {"Si110": 0.21, "H284": 0.15, "N283": 0.1, "C102": 0.04}}], "included_correction_for_periodic_images_eV": 0.08}, {"charge": "0", "net_spin_moment_mu_B": 0, "atoms": [{"atom": "N283", "bonds_angstrom": {"Si142": 1.852, "Si110": 1.873, "Si147": 1.945, "Si139": 1.963}, "bond_angles_degrees": [97.6, 110.2, 111.6, 112.0, 112.1, 112.5], "iao_charge": -0.94}, {"atom": "H284", "bonds_angstrom": {"Si139": 1.668, "Si147": 1.725}, "bond_angles_degrees": [120.1], "iao_charge": -0.3}], "new_bonds_angstrom": {"Si110–N283": 1.87, "Si139–N283": 1.96, "Si139–H284": 1.67, "Si142–N283": 1.85, "Si147–N283": 1.94, "Si147–H284": 1.72}, "largest_move_of_a_host_atom_angstrom": {"within 5 Å": 0.13, "beyond": 0.04}, "localised_orbitals": [{"eV": -0.14, "spin": "both", "filling": 1.0, "share_on_the_near_atoms": 0.65, "largest_shares": {"H284": 0.2, "C154": 0.06, "C122": 0.06, "C162": 0.05}}], "included_correction_for_periodic_images_eV": 0.0, "near_atoms_angstrom": {"N283": [0.82, 0.22, -0.65], "H284": [-0.82, -0.22, 0.65], "Si139": [-0.59, 1.35, 0.13], "Si147": [0.23, -1.48, 0.1], "C122": [-2.27, 0.97, -0.63], "C131": [-1.41, -2.02, -0.64], "Si142": [2.48, 0.73, 0.0], "C162": [0.32, -1.59, 2.01], "Si110": [0.75, 0.21, -2.52], "C154": [-0.57, 1.51, 2.09], "Si167": [-0.99, -0.3, 2.49], "Si136": [-2.68, -0.77, -0.02], "C127": [-0.12, 3.1, -0.59], "C132": [1.55, -2.71, -0.59], "C151": [-2.71, -0.78, 1.84], "C102": [-1.51, -3.13], "C129": [2.82, 2.4, -0.75], "C126": [3.72, -0.52, -0.61], "C97": [2.44, 0.68, -3.17]}}], "hydrogen's_vibrations_in_r²SCAN": {"charge": "0", "harmonic_modes_of_its_H_with_all_other_atoms_held_per_cm": [1293, 1510, 1648], "their_zero_point_energy_eV": {"H": 0.276, "D": 0.195}}, "higher_forms_with_the_passivant": {"charge +2": {"r²SCAN": [{"eV_higher": 0.11, "net_spin_moment_mu_B": 0, "new_bonds_angstrom": {"Si107–H284": 1.71, "Si110–N283": 1.98, "C122–H284": 1.11, "Si139–N283": 1.91, "Si142–N283": 1.92, "Si147–N283": 1.92}, "broken_bonds_angstrom": {"Si107–C122": 2.41}}, {"eV_higher": 0.16, "net_spin_moment_mu_B": 0, "new_bonds_angstrom": {"Si110–N283": 1.98, "Si112–H284": 1.7, "C127–H284": 1.1, "Si139–N283": 1.91, "Si142–N283": 1.92, "Si147–N283": 1.93}, "broken_bonds_angstrom": {"Si112–C127": 2.48}}, {"eV_higher": 0.28, "net_spin_moment_mu_B": 0, "new_bonds_angstrom": {"Si110–N283": 1.99, "C131–H284": 1.1, "Si139–N283": 1.93, "Si142–N283": 1.92, "Si147–N283": 1.9}}, {"eV_higher": 0.32, "net_spin_moment_mu_B": 0, "new_bonds_angstrom": {"Si110–N283": 2.0, "C122–H284": 1.11, "Si136–H284": 1.76, "Si139–N283": 1.9, "Si142–N283": 1.92, "Si147–N283": 1.93}}, {"eV_higher": 0.55, "net_spin_moment_mu_B": 0, "new_bonds_angstrom": {"Si110–N283": 1.95, "Si139–N283": 1.9, "Si147–N283": 1.89, "N283–H284": 1.02}}]}, "charge +1": {"r²SCAN": [{"eV_higher": 0.1, "net_spin_moment_mu_B": 1, "new_bonds_angstrom": {"Si110–N283": 1.88, "Si139–H284": 1.76, "Si142–N283": 1.87, "Si147–N283": 1.87, "N283–H284": 1.08}}, {"eV_higher": 0.29, "net_spin_moment_mu_B": 1, "new_bonds_angstrom": {"Si110–N283": 1.89, "Si139–N283": 1.87, "Si142–N283": 1.87, "Si147–H284": 1.74, "N283–H284": 1.08}}, {"eV_higher": 0.37, "net_spin_moment_mu_B": 1, "new_bonds_angstrom": {"Si110–N283": 1.94, "Si139–N283": 1.94, "Si139–H284": 1.84, "Si142–N283": 1.89, "Si147–N283": 1.94}}, {"eV_higher": 0.57, "net_spin_moment_mu_B": 1, "new_bonds_angstrom": {"Si110–N283": 1.97, "C131–H284": 1.08, "Si136–H284": 1.76, "Si139–N283": 1.92, "Si142–N283": 1.91, "Si147–N283": 1.91}, "broken_bonds_angstrom": {"C131–Si136": 2.83}}, {"eV_higher": 1.05, "net_spin_moment_mu_B": 1, "new_bonds_angstrom": {"Si76–H284": 1.63, "C91–H284": 1.14, "Si110–N283": 1.98, "Si139–N283": 1.93, "Si142–N283": 1.91, "Si147–N283": 1.93}, "broken_bonds_angstrom": {"Si76–C91": 2.77}}]}, "charge 0": {"r²SCAN": [{"net_spin_moment_mu_B": 0, "new_bonds_angstrom": {"Si110–N283": 2.03, "Si110–H284": 1.61, "Si139–N283": 1.91, "Si142–N283": 1.86, "Si147–N283": 1.91}}, {"eV_higher": 0.76, "net_spin_moment_mu_B": 0, "new_bonds_angstrom": {"Si110–H284": 1.4, "Si139–N283": 1.76, "Si142–N283": 1.78, "Si147–N283": 1.78}}]}}, "run_times": ["r²SCAN relaxation in our DFT code, 19 runs (282 to 283 atoms): 48 to 201 s each on 16 vCPUs (AMD EPYC).", "search of the defect's forms with the learned potential PET-MAD, 6 runs (282 to 283 atoms): 238 to 900 s each on 16 vCPUs (AMD EPYC, Intel Xeon).", "r²SCAN single point with a search for lower states in our DFT code, 4 runs (282 to 283 atoms): 88 to 113 s each on 16 vCPUs (AMD EPYC).", "r²SCAN rough single points on the proposed forms in our DFT code, 18 runs (282 to 283 atoms): 55 to 207 s each on 16 vCPUs (AMD EPYC, AMD EPYC 9755, Intel Xeon, Intel Xeon 6975P-C, Intel Xeon Platinum 8488C).", "r²SCAN relaxation in our DFT code, 39 runs (282 to 283 atoms): 10 to 25 s each on one H100.", "relaxations with a learned potential, and not DFT, 18 runs (282 to 283 atoms): 7 to 22 s each on one shared H100.", "r²SCAN single point with a search for lower states in our DFT code, 6 runs (282 to 283 atoms): 11 to 13 s each on one H100.", "HSE06 relaxation in our DFT code, 6 runs (282 to 283 atoms): 197 to 437 s each on 16 vCPUs (AMD EPYC).", "HSE06 single point with a search for lower states in our DFT code, 4 runs (282 to 283 atoms): 28 to 41 s each on one H200.", "HSE06 relaxation in our DFT code, 7 runs (282 to 283 atoms): 14 to 26 s each on one H100.", "HSE06 single point with a search for lower states in our DFT code, 6 runs (282 to 283 atoms): 31 to 40 s each on one H100.", "HISS single point with a search for lower states in our DFT code, 6 runs (282 to 283 atoms): 45 to 55 s each on one H100.", "HISS single point with a search for lower states in our DFT code (282 atoms): 53 s on one H200.", "TASK single point with a search for lower states in our DFT code, 6 runs (282 to 283 atoms): 11 to 15 s each on one H100.", "TASK single point with a search for lower states in our DFT code (282 atoms): 84 s on 16 vCPUs (AMD EPYC).", "r²SCAN displacements of hydrogen in our DFT code (283 atoms): 404 s on 16 vCPUs (Intel Xeon Platinum 8259CL)."]}